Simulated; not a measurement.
{"material": "amorphous SiO₂/largely crystalline HfO₂ with an oxide layer of Ba, at 10.9×10¹⁴ cations/cm²", "family": "thinner and thicker dipole layers between amorphous silica and largely crystalline hafnia", "design": {"dopant": "Ba", "codopant": null, "share": 50, "cations": 12}, "added_cations_1e14_per_cm2": {"Ba": 10.88}, "method": "Learned potentials made this structure. NEP89 quenched the two films, and PET-MAD relaxed them, and then, with every mass set to 25 u, melted the middle of the stack at 5000 K, held it at 3200 K for 4.5 ps, cooled it to 1400 K in 9 ps and then to 100 K, and relaxed it. r²SCAN at 500 eV (PAW, Γ point, dipole correction) then relaxed it for up to 12 steps, towards 0.12 eV/Å. Atoms tagged 0 stayed where the potentials put them, and those tagged 2 moved as one body. The undoped stacks' and crystalline oxides' values were calculated beforehand in the DFT code, with the same PAW files. A threshold shift is the vacuum step of a blank, which is the same stack with a layer of HfO₂, less this stack's. The blank's layer has as many cations as this one. What HSE06 adds to the blank is taken from a blank with eight. No cell was tested for whether bonds still join the silica to the hafnia.", "check_against_measurements": "At this dose the method failed its check. With La, Al and Y, mean shifts from the blank were 0.37 V off, where predicting no shift gives 0.29, though the three came out in the measured order. From the stack with no layer, which wasn't the check's zero, they were 0.20 V off. The measured values were interpolated or scaled from other doses, and the other elements and quantities are unchecked at this one. No measured shift was compared for Ba.", "limits": "There is no silicon channel, gate metal or fixed charge, and the layer was put at the interface by hand. The potentials have no explicit long-range electrostatics. PET-MAD's energies favour large dipoles more than r²SCAN's do, so it probably exaggerates differences between layers. The slab's free faces can set its gap. The melt's height is fixed by an assumed volume for each oxide, which the added thickness mostly repeats.", "note": "This is one small glass. Its step scatters from glass to glass by 0.6 to 1.2 V, depending on the layer, so only the mean of many is a prediction. A state's shares are as the DFT code divides it among the atoms, and another division would give other shares.", "zero_of_the_shifts": "The blank only adds HfO₂ to HfO₂, which should shift nothing, yet its vacuum step lies 0.41 ± 0.05 V from that of the stack with no layer, for an unknown cause. So the zero of these shifts is unsure by about that much, and those from the blank were mostly more negative than the measured ones.", "threshold_shift_of_all_cells_V": {"mean": -1.905, "standard_error": 0.092, "cells": 128, "mean_from_the_stack_with_no_layer": -1.495}, "r2SCAN": {"vacuum_step_hafnia_less_silica_eV": -0.152, "slab_gap_eV": 3.421, "highest_filled_state_shares": {"O": 0.89, "Si": 0.0, "Hf": 0.0, "Ba": 0.11}, "lowest_empty_state_shares": {"O": 0.4, "Si": 0.0, "Hf": 0.6, "Ba": 0.0}, "threshold_shift_V": -2.17, "largest_force_left_eV_per_angstrom": 0.091, "dopants": {"Ba": {"effective_coordination_number": 5.81, "oxygen_bond_angstrom": 2.73, "share_of_its_oxygens_on_Si": 0.56, "share_of_its_oxygens_on_Hf": 0.42}}, "Si_O_Si_bridges": 43, "oxygens_on_one_Si": 11, "O_O_bonds": 0}, "structure_from_the_learned_potentials": {"cell_angstrom": [10.5, 10.5, 31.0], "elements": "O O O O O Si Si O Si Si Si Si O O O O O O Si O O O Si O Si Si O Si Si O O O O O O Si O O O O Si O O O O Si Si Si O O O Si Si Si O O O O O O O Si O O O Si O O Si Si O O Hf Hf O Hf Hf O Hf O O O O O Hf O O O O Hf O O Hf Hf Hf Hf Hf O Hf O O Hf Hf O O O O O O O O Hf O O Hf O Hf O O O O O Hf O O Hf O O O O O Hf O O O O Hf O Hf O O O Hf O Ba Ba O Ba Ba Ba Ba Ba Ba O O O Ba O O Ba O Ba Ba O O O O O", "tags": "111000101010110100111100010011000101110011101011010100111101110001110000212121122211121111122121111122212111222222222221211111122122211121121222111111111111111111111111", "positions_angstrom": [[7.323, 0.93, 9.486], [1.066, 8.027, 9.273], [7.521, 8.507, 11.995], [3.056, 2.138, 5.131], [9.836, 2.84, 7.424], [6.588, 8.017, 8.38], [7.867, 4.5, 12.408], [6.633, 6.939, 7.176], [2.661, 8.24, 9.127], [5.746, 5.693, 6.688], [2.359, 3.359, 14.06], [9.728, 3.36, 5.869], [9.118, 9.827, 10.415], [3.292, 2.173, 13.264], [7.892, 8.933, 8.226], [2.826, 1.796, 10.731], [4.562, 0.267, 6.298], [6.863, 2.815, 7.364], [6.507, 7.355, 11.483], [9.507, 4.856, 12.304], [5.859, 2.921, 9.667], [6.378, 7.329, 9.841], [1.737, 2.535, 5.964], [1.404, 1.349, 7.041], [3.181, 6.99, 6.544], [0.262, 6.674, 9.635], [0.522, 5.616, 8.373], [4.098, 9.515, 7.165], [8.396, 9.922, 11.884], [3.821, 10.238, 12.243], [2.936, 9.624, 8.316], [5.341, 8.984, 8.054], [10.031, 4.957, 5.994], [7.551, 0.814, 11.954], [1.696, 6.51, 6.143], [1.188, 1.93, 10.88], [3.32, 8.257, 10.567], [2.599, 8.15, 13.214], [3.284, 7.019, 8.178], [5.412, 4.876, 8.05], [3.815, 1.35, 11.938], [0.57, 1.394, 9.493], [7.063, 5.855, 11.895], [1.871, 3.975, 6.733], [0.651, 3.494, 10.695], [6.883, 3.196, 5.769], [0.563, 4.668, 11.773], [9.069, 1.163, 17.022], [3.531, 8.483, 6.042], [8.83, 0.528, 18.524], [0.426, 2.668, 5.009], [3.666, 8.574, 12.123], [5.512, 3.273, 8.164], [0.095, 1.511, 7.996], [9.217, 6.745, 9.869], [7.564, 4.024, 13.879], [0.964, 6.053, 11.016], [9.305, 9.843, 13.188], [6.562, 4.777, 5.639], [5.35, 1.771, 11.724], [7.666, 3.269, 11.302], [8.423, 10.283, 9.016], [9.449, 0.382, 7.898], [4.343, 6.039, 5.964], [8.344, 2.953, 5.161], [6.742, 1.875, 10.809], [3.443, 4.215, 14.838], [5.12, 7.755, 12.254], [0.892, 5.282, 6.834], [4.426, 1.811, 5.922], [4.299, 2.592, 7.345], [5.72, 2.302, 5.074], [7.402, 1.745, 25.561], [0.436, 2.829, 21.791], [2.149, 0.602, 25.981], [0.266, 8.153, 21.818], [3.901, 1.752, 25.561], [4.023, 9.161, 20.199], [9.164, 0.322, 20.514], [2.146, 5.856, 25.989], [0.399, 3.005, 23.982], [9.149, 8.295, 25.93], [5.899, 7.01, 21.534], [4.155, 0.513, 15.931], [3.742, 2.957, 21.806], [5.654, 0.602, 25.984], [3.39, 3.655, 19.976], [8.766, 6.34, 18.741], [4.184, 1.164, 20.993], [7.519, 3.086, 21.841], [9.226, 4.257, 22.333], [0.396, 5.531, 24.174], [3.897, 7.006, 25.558], [2.219, 0.195, 20.597], [9.15, 9.663, 24.452], [3.956, 9.819, 17.456], [7.402, 8.192, 21.918], [5.616, 3.76, 22.283], [9.324, 5.47, 20.387], [3.44, 6.502, 20.791], [9.147, 5.854, 25.991], [0.398, 1.748, 25.562], [5.65, 9.666, 24.456], [0.294, 9.433, 20.291], [5.649, 5.858, 25.988], [2.159, 9.121, 22.19], [5.506, 0.316, 18.477], [2.095, 4.226, 22.294], [7.402, 0.28, 24.163], [5.648, 3.044, 25.936], [9.15, 3.04, 25.944], [2.148, 9.669, 24.452], [2.146, 8.297, 25.924], [0.398, 8.257, 23.971], [7.4, 7.002, 25.561], [0.398, 0.284, 24.166], [9.149, 4.412, 24.469], [7.408, 3.003, 23.982], [5.645, 8.298, 25.93], [2.536, 0.356, 18.66], [3.9, 8.258, 23.972], [0.48, 1.403, 20.227], [2.142, 5.26, 19.999], [0.338, 4.084, 20.122], [9.189, 7.516, 15.542], [5.684, 10.47, 20.364], [8.973, 6.962, 21.758], [7.404, 8.252, 23.974], [3.898, 5.53, 24.175], [7.49, 9.33, 20.284], [3.902, 0.284, 24.168], [5.649, 4.418, 24.466], [2.151, 3.043, 25.936], [9.183, 1.752, 21.963], [7.061, 1.464, 20.706], [7.65, 4.254, 20.222], [0.397, 7.004, 25.558], [2.075, 1.64, 22.106], [4.106, 7.99, 21.814], [9.148, 0.597, 25.982], [9.181, 9.5, 22.318], [7.401, 5.53, 24.175], [2.146, 4.416, 24.465], [3.901, 3.005, 23.979], [5.506, 2.723, 15.024], [9.456, 1.874, 13.987], [9.35, 2.766, 17.164], [0.126, 8.408, 17.75], [8.528, 5.181, 16.377], [6.608, 2.642, 18.352], [1.991, 10.446, 14.666], [7.159, 9.088, 15.54], [8.288, 4.657, 9.089], [6.079, 4.693, 16.96], [0.694, 1.308, 12.227], [5.68, 9.475, 22.348], [1.451, 2.627, 17.778], [10.272, 0.356, 16.294], [2.113, 5.5, 18.085], [5.939, 6.405, 18.925], [5.224, 8.228, 17.115], [3.543, 6.437, 16.129], [10.394, 7.594, 13.4], [7.691, 1.065, 16.112], [1.311, 2.603, 14.991], [0.667, 6.65, 20.585], [2.408, 8.748, 16.637], [1.53, 4.382, 13.02]]}, "structure_after_r2SCAN": {"cell_angstrom": [10.5, 10.5, 31.0], "elements": "O O O O O Si Si O Si Si Si Si O O O O O O Si O O O Si O Si Si O Si Si O O O O O O Si O O O O Si O O O O Si Si Si O O O Si Si Si O O O O O O O Si O O O Si O O Si Si O O Hf Hf O Hf Hf O Hf O O O O O Hf O O O O Hf O O Hf Hf Hf Hf Hf O Hf O O Hf Hf O O O O O O O O Hf O O Hf O Hf O O O O O Hf O O Hf O O O O O Hf O O O O Hf O Hf O O O Hf O Ba Ba O Ba Ba Ba Ba Ba Ba O O O Ba O O Ba O Ba Ba O O O O O", "tags": "111000101010110100111100010011000101110011101011010100111101110001110000212121122211121111122121111122212111222222222221211111122122211121121222111111111111111111111111", "positions_angstrom": [[7.327, 0.876, 9.458], [1.089, 8.043, 9.261], [7.622, 8.499, 11.915], [3.056, 2.138, 5.131], [9.836, 2.84, 7.424], [6.588, 8.017, 8.38], [8.061, 4.434, 12.314], [6.633, 6.939, 7.176], [2.683, 8.242, 9.138], [5.746, 5.693, 6.688], [2.526, 3.321, 13.967], [9.728, 3.36, 5.869], [9.214, 9.81, 10.355], [3.41, 2.138, 13.117], [7.892, 8.933, 8.226], [2.985, 1.513, 10.592], [4.562, 0.267, 6.298], [6.863, 2.815, 7.364], [6.65, 7.311, 11.452], [9.7, 4.676, 12.088], [5.885, 2.905, 9.657], [6.438, 7.272, 9.812], [1.737, 2.535, 5.964], [1.404, 1.349, 7.041], [3.181, 6.99, 6.544], [0.311, 6.684, 9.644], [0.522, 5.616, 8.373], [4.098, 9.515, 7.165], [8.545, 9.878, 11.849], [3.957, 10.126, 12.282], [2.936, 9.624, 8.316], [5.341, 8.984, 8.054], [10.031, 4.957, 5.994], [7.732, 0.799, 11.92], [1.696, 6.51, 6.143], [1.397, 1.906, 10.798], [3.368, 8.239, 10.566], [2.78, 8.001, 13.242], [3.284, 7.019, 8.178], [5.412, 4.876, 8.05], [3.939, 1.215, 11.871], [0.553, 1.458, 9.496], [7.259, 5.814, 11.829], [1.871, 3.975, 6.733], [1.198, 3.533, 10.598], [6.883, 3.196, 5.769], [0.809, 4.631, 11.685], [9.38, 1.322, 16.973], [3.531, 8.483, 6.042], [9.036, 0.624, 18.436], [0.426, 2.668, 5.009], [3.797, 8.469, 12.121], [5.512, 3.273, 8.164], [0.095, 1.511, 7.996], [9.271, 6.764, 9.894], [7.803, 4.006, 13.804], [1.079, 6.074, 10.979], [9.555, 9.773, 13.066], [6.562, 4.777, 5.639], [5.474, 1.634, 11.678], [7.745, 3.231, 11.216], [8.451, 10.26, 9.01], [9.449, 0.382, 7.898], [4.343, 6.039, 5.964], [8.344, 2.953, 5.161], [6.842, 1.821, 10.779], [3.645, 4.112, 14.768], [5.234, 7.629, 12.196], [0.892, 5.282, 6.834], [4.426, 1.811, 5.922], [4.299, 2.592, 7.345], [5.72, 2.302, 5.074], [7.684, 1.701, 25.395], [0.708, 2.801, 21.628], [2.431, 0.557, 25.814], [0.529, 8.119, 21.653], [4.183, 1.708, 25.394], [4.251, 9.156, 20.077], [9.455, 0.298, 20.381], [2.428, 5.811, 25.822], [0.68, 2.961, 23.816], [9.431, 8.251, 25.764], [6.138, 7.004, 21.329], [4.271, 0.598, 15.927], [4.041, 2.952, 21.637], [5.936, 0.557, 25.818], [3.815, 3.763, 19.815], [8.946, 6.372, 18.641], [4.483, 1.201, 20.748], [7.793, 3.037, 21.686], [9.503, 4.215, 22.156], [0.678, 5.486, 24.007], [4.178, 6.961, 25.392], [2.487, 0.169, 20.462], [9.431, 9.619, 24.285], [4.19, 9.772, 17.35], [7.677, 8.132, 21.727], [5.9, 3.747, 22.128], [9.54, 5.429, 20.224], [3.587, 6.493, 20.802], [9.428, 5.809, 25.825], [0.68, 1.704, 25.395], [5.932, 9.622, 24.289], [0.571, 9.394, 20.131], [5.93, 5.813, 25.821], [2.416, 9.119, 22.051], [5.898, 0.129, 18.313], [2.37, 4.189, 22.104], [7.683, 0.236, 23.997], [5.93, 2.999, 25.769], [9.432, 2.996, 25.777], [2.43, 9.625, 24.286], [2.428, 8.252, 25.758], [0.68, 8.212, 23.805], [7.681, 6.958, 25.394], [0.68, 0.239, 23.999], [9.43, 4.368, 24.302], [7.69, 2.959, 23.816], [5.927, 8.253, 25.764], [2.822, 0.312, 18.527], [4.182, 8.213, 23.806], [0.762, 1.371, 20.088], [2.377, 5.232, 19.896], [0.611, 4.066, 19.953], [9.723, 7.354, 15.7], [5.954, 10.42, 20.244], [9.241, 6.909, 21.618], [7.686, 8.208, 23.808], [4.18, 5.485, 24.009], [7.788, 9.281, 20.082], [4.184, 0.239, 24.002], [5.931, 4.373, 24.299], [2.433, 2.998, 25.769], [9.466, 1.715, 21.821], [7.317, 1.398, 20.605], [7.894, 4.183, 20.052], [0.679, 6.96, 25.391], [2.385, 1.629, 21.935], [4.36, 7.991, 21.689], [9.43, 0.552, 25.815], [9.448, 9.45, 22.149], [7.683, 5.485, 24.008], [2.428, 4.372, 24.298], [4.183, 2.961, 23.812], [5.707, 2.563, 14.857], [9.59, 1.79, 13.918], [9.77, 2.881, 17.174], [0.76, 7.899, 17.767], [8.666, 5.112, 16.301], [6.743, 2.566, 18.224], [2.118, 10.401, 14.614], [7.792, 9.043, 17.002], [8.243, 4.764, 9.067], [6.185, 4.565, 16.79], [0.858, 1.383, 12.166], [5.979, 9.45, 22.177], [1.851, 2.59, 17.534], [10.521, 0.445, 16.239], [2.517, 5.681, 18.017], [5.734, 6.013, 18.908], [5.453, 8.11, 17.172], [3.98, 6.491, 15.699], [10.538, 7.498, 13.459], [7.967, 1.268, 16.12], [1.472, 2.556, 14.877], [0.888, 6.638, 20.369], [2.762, 8.682, 16.448], [1.695, 4.427, 13.009]]}, "run_times": ["melt and quench of 2 cells with the learned potential PET-MAD, 64 runs (168 atoms): 2,013 to 5,289 s each on 4 vCPUs (AMD EPYC, Intel Xeon).", "r²SCAN relaxation, 127 runs (168 atoms): 137 to 1,746 s each on 16 vCPUs (AMD EPYC, Intel Xeon).", "HSE06 single point, 4 runs (168 atoms): 495 to 1,125 s each on 16 vCPUs (AMD EPYC, Intel Xeon).", "r²SCAN relaxation (168 atoms): 643 s on 16 vCPUs (AMD EPYC)."]}